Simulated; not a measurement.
{"formula": "Ti2Rh3Zn2", "space_group": "C2/m", "property": "plasma frequency and Fermi velocity", "method": {"name": "r²SCAN", "program": "The DFT code and BoltzTraP2 26.3.1", "known_error": "In our tests on 28 metals, its plasma frequencies missed the measured ones by 13% in the median and were mostly too high, most of all in the magnets Fe and FeSn, at 1.7 and 2.6 times the measured."}, "notes": ["BoltzTraP2 interpolated the bands from 544 irreducible k-points. The sums over the Fermi surface are at 300 K, without spin–orbit coupling. The plasma frequency is Drude's, unscreened. All electrons are taken to have one mean free path λ, which isn't calculated. Correlations that make electrons heavier are left out."], "structure": {"cell": {"a": 7.375, "b": 4.341, "c": 7.036, "beta": 116.12}, "sites": [["Ti", "4i", 0.2676, 0, 0.8443], ["Rh", "2a", 0, 0, 0], ["Rh", "4i", 0.443, 0, 0.2563], ["Zn", "4i", 0.1664, 0, 0.4108]], "relaxed_in": "r²SCAN", "starting_structure": "a calculated one from the Alexandria database"}, "values": {"plasma_frequency_eV": 3.77, "rms_fermi_velocity_1e5_m_per_s": 4.63, "resistivity_times_mean_free_path_1e-16_ohm_m2": 18.0, "lowest_plasma_frequency_eV": 3.52, "highest_plasma_frequency_eV": 4.15, "resistivity_times_mean_free_path_along_best_axis_1e-16_ohm_m2": 14.9, "resistivity_times_mean_free_path_along_worst_axis_1e-16_ohm_m2": 22.9}, "ground_state": {"method": "r²SCAN", "program": "dft", "energy_above_hull_meV_per_atom": 88, "magnetic_order": "none"}, "notes_on_the_results": {"notes": ["The plasma frequency is 4.15 eV at 8° from the normal to the ab plane, 3.61 along b and 3.52 at 8° from a, with a root mean square of 3.77. On their own k-mesh, these sums have 0.37 states per eV and atom at the Fermi level.", "The resistivity times λ is 14.9 × 10⁻¹⁶ Ω m² at 9° from c, 18.0 along b and 22.9 at 9° from the normal to the bc plane, with a harmonic mean of 18.0."]}, "run_times": {"this_property": ["r²SCAN single point with band energies, 3 runs (7 atoms, 405 k-points): from 8 s (bands at 320 k-points) to 11 s (bands at 204 k-points) on 16 vCPUs (AMD EPYC), summing to 28 s.", "BoltzTraP2, band interpolation and Boltzmann transport, 2 runs (7 atoms, 3 bands): 4 s (204 irreducible k-points) and 5 s (544 irreducible k-points) on 4 vCPUs (AMD EPYC).", "Together these used 8.1 vCPU-minutes."]}}